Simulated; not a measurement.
{"material": "amorphous SiO₂/largely crystalline HfO₂ with an oxide layer of Ge, at 10.9×10¹⁴ cations/cm²", "family": "thinner and thicker dipole layers between amorphous silica and largely crystalline hafnia", "design": {"dopant": "Ge", "codopant": null, "share": 50, "cations": 12}, "added_cations_1e14_per_cm2": {"Ge": 10.88}, "method": "Learned potentials made this structure. NEP89 quenched the two films, and PET-MAD relaxed them, and then, with every mass set to 25 u, melted the middle of the stack at 5000 K, held it at 3200 K for 4.5 ps, cooled it to 1400 K in 9 ps and then to 100 K, and relaxed it. r²SCAN at 500 eV (PAW, Γ point, dipole correction) then relaxed it for up to 12 steps, towards 0.12 eV/Å. Atoms tagged 0 stayed where the potentials put them, and those tagged 2 moved as one body. The undoped stacks' and crystalline oxides' values were calculated beforehand in the DFT code, with the same PAW files. A threshold shift is the vacuum step of a blank, which is the same stack with a layer of HfO₂, less this stack's. The blank's layer has as many cations as this one. What HSE06 adds to the blank is taken from a blank with eight. No cell was tested for whether bonds still join the silica to the hafnia.", "check_against_measurements": "At this dose the method failed its check. With La, Al and Y, mean shifts from the blank were 0.37 V off, where predicting no shift gives 0.29, though the three came out in the measured order. From the stack with no layer, which wasn't the check's zero, they were 0.20 V off. The measured values were interpolated or scaled from other doses, and the other elements and quantities are unchecked at this one. No measured shift was compared for Ge.", "limits": "There is no silicon channel, gate metal or fixed charge, and the layer was put at the interface by hand. The potentials have no explicit long-range electrostatics. PET-MAD's energies favour large dipoles more than r²SCAN's do, so it probably exaggerates differences between layers. The slab's free faces can set its gap. The melt's height is fixed by an assumed volume for each oxide, which the added thickness mostly repeats.", "note": "This is one small glass. Its step scatters from glass to glass by 0.6 to 1.2 V, depending on the layer, so only the mean of many is a prediction. A state's shares are as the DFT code divides it among the atoms, and another division would give other shares.", "zero_of_the_shifts": "The blank only adds HfO₂ to HfO₂, which should shift nothing, yet its vacuum step lies 0.41 ± 0.05 V from that of the stack with no layer, for an unknown cause. So the zero of these shifts is unsure by about that much, and those from the blank were mostly more negative than the measured ones. This layer's mean shift is negative from the blank and positive from the stack with no layer, so the calculation doesn't show which way it moves a threshold.", "threshold_shift_of_all_cells_V": {"mean": -0.323, "standard_error": 0.074, "cells": 127, "mean_from_the_stack_with_no_layer": 0.088}, "r2SCAN": {"vacuum_step_hafnia_less_silica_eV": -2.24, "slab_gap_eV": 3.711, "highest_filled_state_shares": {"Si": 0.0, "O": 0.95, "Hf": 0.03, "Ge": 0.01}, "lowest_empty_state_shares": {"Si": 0.0, "O": 0.52, "Hf": 0.29, "Ge": 0.19}, "threshold_shift_V": 0.656, "largest_force_left_eV_per_angstrom": 0.1, "dopants": {"Ge": {"effective_coordination_number": 4.1, "oxygen_bond_angstrom": 1.774, "share_of_its_oxygens_on_Si": 0.21, "share_of_its_oxygens_on_Hf": 0.54}}, "Si_O_Si_bridges": 43, "oxygens_on_one_Si": 10, "O_O_bonds": 0}, "structure_from_the_learned_potentials": {"cell_angstrom": [10.5, 10.5, 30.0], "elements": "Si Si O O O O O Si O O Si O O O Si O O O Si O O Si Si O O O O Si O O O O Si O Si O Si O Si O O O O O Si O Si Si Si O O Si Si O O O O O O Si O O O O O Si O Si Si O Si O O O O Hf O Hf Hf Hf O O O O O O Hf Hf Hf O O O Hf Hf Hf O O O O O Hf O O O O Hf Hf O O Hf O Hf O O O Hf Hf O O O Hf Hf O O Hf O Hf Hf O Hf O Hf O O O O O O O O O O O O O Ge Ge O Ge O O O Ge Ge O O O Ge O O O O O O Ge O O Ge O Ge O Ge O Ge O O O Ge O O", "tags": "000111010100000011001001000110110001111011011111100000000101101100010110222122122112112112122112112122221111222212121212121111222122111111112222111111111111111111111111111111111111", "positions_angstrom": [[7.484, 8.54, 5.973], [7.099, 0.85, 5.962], [1.597, 6.34, 5.631], [5.532, 0.074, 11.483], [5.564, 4.49, 11.953], [8.252, 0.457, 11.247], [4.735, 9.194, 8.64], [1.746, 9.303, 11.318], [6.748, 2.186, 5.095], [10.166, 2.544, 11.288], [2.865, 2.581, 6.098], [6.34, 3.605, 7.206], [8.898, 7.745, 6.02], [1.711, 3.65, 5.661], [1.023, 4.974, 6.272], [5.766, 0.5, 6.861], [3.28, 5.936, 11.663], [8.421, 2.417, 13.305], [5.43, 6.338, 5.737], [4.28, 2.982, 5.458], [6.5, 2.429, 10.76], [6.027, 9.98, 8.112], [9.657, 0.68, 7.792], [10.03, 4.554, 9.585], [5.428, 6.012, 7.352], [2.886, 7.628, 7.588], [1.308, 4.886, 7.874], [4.598, 1.914, 14.482], [1.32, 6.447, 10.078], [9.919, 5.189, 6.081], [6.729, 0.342, 9.234], [0.722, 5.623, 12.442], [6.574, 5.019, 7.989], [10.076, 2.051, 8.586], [5.82, 3.424, 5.665], [1.716, 3.054, 9.862], [6.76, 0.848, 10.749], [4.193, 1.686, 12.914], [1.781, 6.487, 11.613], [6.456, 7.503, 5.307], [3.64, 1.331, 10.178], [7.229, 7.172, 15.578], [7.07, 8.876, 7.521], [1.655, 7.976, 12.219], [5.729, 3.815, 10.507], [6.615, 4.788, 9.564], [0.598, 5.416, 14.043], [4.037, 0.718, 11.648], [9.224, 9.822, 10.575], [3.097, 2.569, 7.698], [2.08, 8.963, 5.502], [1.762, 10.338, 6.332], [2.645, 7.499, 5.983], [8.332, 1.097, 6.982], [2.472, 10.2, 7.776], [7.482, 9.965, 5.161], [10.321, 6.966, 8.031], [2.441, 8.855, 9.931], [4.007, 6.961, 5.294], [0.462, 5.745, 8.949], [2.81, 10.257, 12.052], [2.395, 1.121, 5.577], [9.403, 10.05, 8.963], [4.314, 3.717, 9.718], [0.201, 0.15, 6.661], [9.241, 6.435, 6.91], [7.943, 5.784, 7.601], [0.095, 3.026, 9.806], [3.154, 8.936, 8.51], [0.245, 9.902, 11.159], [3.172, 2.647, 9.317], [5.884, 4.93, 5.009], [5.573, 4.193, 22.974], [5.575, 7.694, 22.968], [8.1, 0.7, 23.169], [0.089, 7.649, 20.831], [8.097, 7.698, 23.166], [4.316, 0.693, 24.552], [5.252, 0.58, 20.951], [9.566, 4.196, 24.564], [2.846, 7.69, 23.159], [3.97, 1.018, 18.409], [4.336, 4.076, 19.028], [0.326, 0.706, 22.97], [1.852, 4.131, 19.593], [1.508, 6.095, 21.13], [4.318, 4.191, 24.557], [7.993, 2.274, 19.758], [2.877, 2.314, 19.513], [5.606, 2.445, 24.932], [9.551, 5.683, 20.519], [0.322, 4.193, 22.981], [9.566, 7.696, 24.553], [7.812, 6.188, 19.29], [0.278, 4.186, 20.918], [3.167, 2.439, 24.986], [0.955, 9.436, 21.342], [1.41, 0.803, 19.174], [0.358, 9.448, 24.915], [6.327, 1.225, 19.39], [1.734, 9.444, 23.447], [0.324, 7.692, 22.97], [2.85, 0.696, 23.161], [3.167, 9.441, 24.973], [1.341, 8.029, 16.558], [0.193, 0.748, 20.834], [5.582, 4.148, 20.871], [5.092, 0.717, 15.46], [8.416, 5.951, 24.985], [9.57, 0.697, 24.555], [5.577, 0.703, 22.972], [1.73, 2.443, 23.46], [4.219, 9.417, 20.869], [5.606, 9.444, 24.919], [1.547, 2.319, 21.295], [6.982, 5.946, 23.457], [3.079, 6.59, 16.171], [8.098, 4.197, 23.178], [6.829, 9.679, 21.229], [3.168, 5.946, 24.983], [5.02, 7.574, 20.738], [6.985, 9.448, 23.456], [9.558, 2.594, 21.016], [6.47, 5.694, 17.888], [5.704, 0.849, 17.392], [9.264, 2.616, 18.273], [4.315, 7.691, 24.547], [1.73, 5.941, 23.46], [8.419, 9.447, 24.984], [1.306, 9.899, 17.569], [0.356, 5.948, 24.931], [6.982, 2.447, 23.462], [3.68, 7.158, 19.203], [2.128, 0.178, 16.001], [6.481, 7.84, 19.415], [4.178, 2.351, 20.978], [6.629, 5.979, 21.257], [0.799, 8.207, 19.008], [7.09, 9.91, 17.967], [10.036, 0.003, 17.155], [8.418, 2.446, 24.991], [5.606, 5.945, 24.924], [0.358, 2.443, 24.934], [2.846, 4.192, 23.175], [0.592, 2.445, 16.303], [7.547, 2.887, 14.749], [5.39, 4.403, 17.554], [4.079, 5.607, 21.068], [9.607, 1.691, 16.869], [9.964, 6.327, 14.788], [8.909, 0.267, 19.968], [0.149, 3.862, 14.066], [10.142, 2.542, 13.025], [7.25, 7.816, 12.168], [7.26, 4.144, 19.665], [5.831, 7.247, 11.287], [4.455, 8.077, 15.845], [0.475, 6.97, 17.72], [9.369, 6.388, 17.841], [6.518, 8.768, 13.495], [7.9, 6.36, 12.94], [3.183, 2.546, 15.06], [1.894, 5.895, 17.851], [4.921, 6.42, 13.92], [7.631, 9.387, 19.589], [1.982, 5.796, 14.764], [8.122, 1.661, 15.902], [4.906, 6.069, 12.218], [4.213, 5.057, 16.47], [2.863, 5.675, 19.67], [8.466, 8.43, 11.048], [5.774, 7.748, 14.766], [7.929, 4.494, 15.287], [8.238, 6.087, 14.659], [6.728, 2.443, 21.468], [8.8, 8.084, 20.04], [0.742, 1.321, 13.688], [1.683, 1.65, 15.167], [6.024, 2.824, 17.203], [5.851, 2.953, 14.398]]}, "structure_after_r2SCAN": {"cell_angstrom": [10.5, 10.5, 30.0], "elements": "Si Si O O O O O Si O O Si O O O Si O O O Si O O Si Si O O O O Si O O O O Si O Si O Si O Si O O O O O Si O Si Si Si O O Si Si O O O O O O Si O O O O O Si O Si Si O Si O O O O Hf O Hf Hf Hf O O O O O O Hf Hf Hf O O O Hf Hf Hf O O O O O Hf O O O O Hf Hf O O Hf O Hf O O O Hf Hf O O O Hf Hf O O Hf O Hf Hf O Hf O Hf O O O O O O O O O O O O O Ge Ge O Ge O O O Ge Ge O O O Ge O O O O O O Ge O O Ge O Ge O Ge O Ge O O O Ge O O", "tags": "000111010100000011001001000110110001111011011111100000000101101100010110222122122112112112122112112122221111222212121212121111222122111111112222111111111111111111111111111111111111", "positions_angstrom": [[7.484, 8.54, 5.973], [7.099, 0.85, 5.962], [1.597, 6.34, 5.631], [5.515, 0.117, 11.51], [5.54, 4.548, 11.95], [8.241, 0.5, 11.244], [4.735, 9.194, 8.64], [1.74, 9.353, 11.31], [6.748, 2.186, 5.095], [10.137, 2.571, 11.266], [2.865, 2.581, 6.098], [6.34, 3.605, 7.206], [8.898, 7.745, 6.02], [1.711, 3.65, 5.661], [1.023, 4.974, 6.272], [5.766, 0.5, 6.861], [3.285, 6.04, 11.657], [8.35, 2.572, 13.245], [5.43, 6.338, 5.737], [4.28, 2.982, 5.458], [6.47, 2.458, 10.77], [6.027, 9.98, 8.112], [9.657, 0.68, 7.792], [10.025, 4.568, 9.574], [5.428, 6.012, 7.352], [2.886, 7.628, 7.588], [1.308, 4.886, 7.874], [4.509, 2.046, 14.417], [1.324, 6.463, 10.065], [9.919, 5.189, 6.081], [6.706, 0.348, 9.246], [0.712, 5.669, 12.425], [6.574, 5.019, 7.989], [10.076, 2.051, 8.586], [5.82, 3.424, 5.665], [1.707, 3.061, 9.861], [6.74, 0.877, 10.753], [4.14, 1.8, 12.848], [1.769, 6.544, 11.601], [6.456, 7.503, 5.307], [3.636, 1.333, 10.143], [7.231, 7.252, 15.575], [7.07, 8.876, 7.521], [1.606, 8.029, 12.211], [5.707, 3.848, 10.514], [6.601, 4.801, 9.564], [0.587, 5.473, 14.023], [4.019, 0.764, 11.628], [9.227, 9.873, 10.577], [3.097, 2.569, 7.698], [2.08, 8.963, 5.502], [1.762, 10.338, 6.332], [2.645, 7.499, 5.983], [8.332, 1.097, 6.982], [2.472, 10.2, 7.776], [7.482, 9.965, 5.161], [10.321, 6.966, 8.031], [2.452, 8.87, 9.942], [4.007, 6.961, 5.294], [0.464, 5.752, 8.945], [2.805, 10.298, 12.058], [2.395, 1.121, 5.577], [9.387, 10.061, 8.961], [4.287, 3.742, 9.735], [0.201, 0.15, 6.661], [9.241, 6.435, 6.91], [7.943, 5.784, 7.601], [0.088, 3.042, 9.788], [3.154, 8.936, 8.51], [0.254, 9.981, 11.136], [3.163, 2.662, 9.31], [5.884, 4.93, 5.009], [5.424, 4.353, 22.923], [5.427, 7.854, 22.916], [7.952, 0.86, 23.117], [-0.004, 7.806, 20.768], [7.949, 7.858, 23.114], [4.168, 0.853, 24.5], [5.131, 0.735, 20.894], [9.418, 4.356, 24.512], [2.698, 7.85, 23.107], [3.855, 1.172, 18.35], [4.248, 4.228, 18.978], [0.177, 0.866, 22.918], [1.75, 4.284, 19.543], [1.4, 6.252, 21.08], [4.169, 4.351, 24.505], [7.87, 2.427, 19.691], [2.758, 2.467, 19.455], [5.458, 2.605, 24.88], [9.439, 5.841, 20.484], [0.174, 4.354, 22.929], [9.418, 7.857, 24.501], [7.723, 6.348, 19.24], [0.164, 4.342, 20.862], [3.018, 2.599, 24.934], [0.836, 9.597, 21.291], [1.285, 0.959, 19.123], [0.21, 9.608, 24.863], [6.202, 1.378, 19.336], [1.586, 9.604, 23.396], [0.176, 7.852, 22.918], [2.702, 0.856, 23.109], [3.019, 9.601, 24.921], [1.292, 8.163, 16.495], [0.076, 0.907, 20.778], [5.466, 4.303, 20.82], [4.991, 0.857, 15.41], [8.268, 6.112, 24.933], [9.421, 0.857, 24.503], [5.429, 0.864, 22.921], [1.582, 2.604, 23.408], [4.098, 9.57, 20.82], [5.457, 9.604, 24.867], [1.418, 2.48, 21.242], [6.834, 6.106, 23.405], [3.036, 6.732, 16.113], [7.949, 4.357, 23.126], [6.705, 9.832, 21.183], [3.019, 6.106, 24.931], [4.914, 7.736, 20.684], [6.836, 9.608, 23.404], [9.441, 2.762, 20.935], [6.392, 5.831, 17.849], [5.595, 0.982, 17.334], [9.104, 2.721, 18.172], [4.167, 7.851, 24.495], [1.582, 6.101, 23.408], [8.271, 9.607, 24.932], [1.231, 10.036, 17.531], [0.208, 6.108, 24.879], [6.834, 2.607, 23.41], [3.594, 7.309, 19.142], [2.056, 0.295, 15.962], [6.383, 7.991, 19.376], [4.045, 2.494, 20.922], [6.499, 6.14, 21.212], [0.72, 8.338, 18.947], [6.987, 10.065, 17.928], [9.949, 0.103, 17.124], [8.27, 2.606, 24.939], [5.458, 6.105, 24.872], [0.21, 2.603, 24.882], [2.698, 4.352, 23.123], [0.505, 2.528, 16.274], [7.462, 2.986, 14.696], [5.316, 4.534, 17.506], [3.963, 5.758, 21.019], [9.499, 1.777, 16.795], [9.96, 6.365, 14.807], [8.784, 0.426, 19.946], [0.139, 3.918, 14.045], [10.078, 2.626, 12.991], [7.28, 7.863, 12.172], [7.172, 4.308, 19.651], [5.866, 7.301, 11.283], [4.452, 8.188, 15.813], [0.408, 7.106, 17.645], [9.3, 6.537, 17.806], [6.563, 8.838, 13.489], [7.929, 6.406, 12.941], [3.082, 2.67, 14.976], [1.825, 6.032, 17.797], [4.94, 6.501, 13.908], [7.527, 9.542, 19.547], [1.972, 5.887, 14.722], [8.022, 1.724, 15.82], [4.912, 6.141, 12.205], [4.147, 5.188, 16.419], [2.766, 5.827, 19.61], [8.497, 8.477, 11.065], [5.783, 7.837, 14.752], [7.891, 4.56, 15.296], [8.23, 6.148, 14.665], [6.594, 2.586, 21.408], [8.709, 8.25, 19.993], [0.638, 1.376, 13.668], [1.595, 1.755, 15.116], [5.957, 2.955, 17.169], [5.768, 3.082, 14.361]]}, "run_times": ["melt and quench of 2 cells with the learned potential PET-MAD, 64 runs (180 atoms): 3,212 to 9,440 s each on 4 vCPUs (AMD EPYC, Intel Xeon).", "r²SCAN relaxation, 128 runs (180 atoms): 86 to 940 s each on 16 vCPUs (AMD EPYC, Intel Xeon).", "HSE06 single point, 4 runs (180 atoms): 495 to 1,134 s each on 16 vCPUs (AMD EPYC)."]}